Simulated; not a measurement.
{"formula": "Ta6Nb5", "space_group": "C2/m", "property": "plasma frequency and Fermi velocity", "method": {"name": "r²SCAN", "program": "The DFT code and BoltzTraP2 26.3.1", "known_error": "In our tests on 28 metals, its plasma frequencies missed the measured ones by 13% in the median and were mostly too high, most of all in the magnets Fe and FeSn, at 1.7 and 2.6 times the measured."}, "notes": ["The sums over the Fermi surface are at 300 K, without spin–orbit coupling. The plasma frequency is Drude's, unscreened. All electrons are taken to have one mean free path λ, which isn't calculated. Correlations that make electrons heavier are left out."], "caution": "Some of these results are doubtful; see the notes after them.", "values": {"plasma_frequency_eV": 6.67, "rms_fermi_velocity_1e5_m_per_s": 4.92, "resistivity_times_mean_free_path_1e-16_ohm_m2": 5.98, "lowest_plasma_frequency_eV": 6.5, "highest_plasma_frequency_eV": 6.94, "resistivity_times_mean_free_path_along_best_axis_1e-16_ohm_m2": 5.59, "resistivity_times_mean_free_path_along_worst_axis_1e-16_ohm_m2": 6.44}, "structure": {"cell": {"a": 13.646, "b": 4.688, "c": 7.176, "beta": 120.15}, "sites": [["Ta", "4i", 0.0883, 0, 0.4513], ["Ta", "4i", 0.1824, 0, 0.911], ["Ta", "4i", 0.4516, 0, 0.2696], ["Nb", "2a", 0, 0, 0], ["Nb", "4i", 0.2745, 0, 0.3664], ["Nb", "4i", 0.362, 0, 0.8132]], "relaxed_in": "r²SCAN", "starting_structure": "a calculated one from the Alexandria database"}, "ground_state": {"method": "r²SCAN", "program": "dft", "energy_above_hull_meV_per_atom": 5, "magnetic_order": "none"}, "notes_on_the_results": {"notes": ["The plasma frequency is 6.94 eV at 13° from c, 6.55 along b and 6.50 at 13° from the normal to the bc plane, with a root mean square of 6.67. On their own k-mesh, these sums have 1.27 states per eV and atom at the Fermi level.", "The resistivity times λ is 5.59 × 10⁻¹⁶ Ω m² at 15° from c, 5.98 along b and 6.44 at 15° from the normal to the bc plane, with a harmonic mean of 5.98.", "These figures aren't quite converged: between the two densest k-meshes that were used, the lowest, the middle and the highest plasma frequency differ by 0.14, 0.27 and 0.25 eV, and their root mean square by 3%.", "A check of the slopes at some points suggests that the interpolation makes the plasma frequency about 5% too low."]}, "run_times": {"this_property": ["r²SCAN single point with band energies, 26 runs (11 atoms, 240 k-points): from 14 s (bands at 112 k-points) to 59 s (bands at 1,200 k-points) on 16 vCPUs (AMD EPYC), summing to 14 min.", "BoltzTraP2, band interpolation and Boltzmann transport, 4 runs (11 atoms, 13 bands): from 5 s (112 irreducible k-points) to 29 s (2,118 irreducible k-points) on 4 vCPUs (AMD EPYC), summing to 53 s.", "BoltzTraP2, band interpolation and Boltzmann transport, 2 runs (11 atoms, 13 bands): 89 s (6,132 irreducible k-points) and 9.4 min (13,208 irreducible k-points) on 32 vCPUs.", "Together these used 9.6 vCPU-hours."]}}